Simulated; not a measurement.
{"formula": "V2CrIrN", "space_group": "P4/mmm", "property": "relaxed structure and formation energy", "method": {"name": "r²SCAN", "program": "dft", "known_error": "On magnetic metals in our tests, it missed measured formation enthalpies by 0.08 eV per atom and volumes by 2% on average. Its competing phases and elements may have used any of our builds. Put on one zero, their energies agreed within 0.13 meV per atom in nine of ten, but about one magnetic run in fifty ended in another state."}, "notes": ["A learned potential took the relaxation's first steps, and DFT finished it. No distortion of lower symmetry was looked for, except any that an order of spins or orbitals brings, so the crystal may be unstable against one.", "The values with spin–orbit coupling rest on a further run, with no atom moved and the spins started along c. All the others leave it out.", "The hull is built from a list of measured and predicted phases of these elements, in the same method. Most of those were relaxed by a learned potential and then loosely by DFT, which in a few left the potential's cell as it was.", "In our tests the cohesive energies of 22 transition metals missed by 0.4 eV per atom on average, and a compound carries its elements' errors in proportion.", "The states at the Fermi level are averaged over about 0.1 eV.", "Our list of phases has no other structure of this formula, so none was compared.", "r²SCAN can give a metal moments that are too large, or that the real one lacks, and can choose the wrong order.", "r²SCAN puts the magnetic metals Cr, Fe and Co too low in energy beside many of their compounds, so this crystal's energy above the hull may be too high."], "caution": "Some of these results are doubtful; see the notes after them.", "values": {"formation_energy_eV_per_atom": -0.683, "energy_above_hull_meV_per_atom": 102, "cohesive_energy_eV_per_atom": 5.63, "band_gap_eV": 0.0, "states_at_fermi_level_per_eV_per_atom": 0.61, "unenhanced_sommerfeld_coefficient_mJ_per_K2_per_mol_of_atoms": 1.44, "density_g_per_cm3": 10.16, "volume_Å3_per_atom": 11.77, "magnetic_order": "ferrimagnetic", "kind_of_order_is_decided_in_this_method": false, "net_moment_μB_per_formula_unit": 0.19, "formation_energy_with_spin_orbit_eV_per_atom": -0.684, "band_gap_with_spin_orbit_eV": 0.0, "states_at_fermi_level_with_spin_orbit_per_eV_per_atom": 0.64, "dimensions_of_bonding": 3, "is_polar": false, "nearest_neighbours_Å": {"Cr–N": 1.93, "V–N": 1.95, "V–Ir": 2.75}, "neighbours": {"V": "2 N at 1.95 Å (180° apart), 4 Cr at 2.75 Å, 4 Ir at 2.75 Å and 4 V at 2.76 Å", "Cr": "2 N at 1.93 Å (180° apart), 8 V at 2.75 Å and 4 Ir at 2.76 Å", "Ir": "8 V at 2.75 Å and 4 Cr at 2.76 Å [cuboctahedron]", "N": "2 Cr at 1.93 Å and 4 V at 1.95 Å [NCr₂V₄ octahedron]"}, "shortest_distances_of_other_pairs_Å": {"Cr–Cr": 3.86, "Ir–Ir": 3.86}, "lowest_mixture_of_other_formulas": [{"formula": "VIr", "space_group": "Cmmm", "share_of_atoms": 0.4, "formation_energy_eV_per_atom": -0.605, "structure_is_from": "the Materials Project"}, {"formula": "VN", "space_group": "P-6m2", "share_of_atoms": 0.4, "formation_energy_eV_per_atom": -1.355, "structure_is_from": "the Materials Project"}, {"formula": "Cr", "share_of_atoms": 0.2}], "energy_above_that_mixture_meV_per_atom": 102}, "structure": {"cell": {"a": 3.903, "c": 3.861}, "sites": [["V", "2e", 0, 0.5, 0.5], ["Cr", "1a", 0, 0, 0], ["Ir", "1c", 0.5, 0.5, 0], ["N", "1b", 0, 0, 0.5]], "relaxed_in": "r²SCAN", "before_relaxation": {"source": "a calculated one from the Alexandria database", "space_group": "P4/mmm", "cell": {"a": 3.923, "c": 3.822}, "sites": [["V", "2e", 0, 0.5, 0.5], ["Cr", "1a", 0, 0, 0], ["Ir", "1c", 0.5, 0.5, 0], ["N", "1b", 0, 0, 0.5]]}}, "notes_on_the_results": {"notes": ["The formation energy is relative to bcc V, antiferromagnetic bcc Cr, fcc Ir and N₂ molecules.", "The magnetic order is undecided, since the lowest states are too close to rank with confidence.", "In its magnetic order, a distortion shifts atoms by up to 0.09 Å, which is averaged out in the structure that is given."]}, "run_times": {"relaxation_and_ground_state": ["The learned potential PET-OMat, first guess at the structure, which DFT may not use (5 atoms): 8 s on 4 vCPUs (AMD EPYC).", "r²SCAN single point, 5 runs (5 atoms, spin-polarised): from 37 s (686 k-points, light settings) to 3.6 min (768 k-points, light settings) on 4 vCPUs (Intel Xeon), summing to 10 min.", "r²SCAN relaxation (5 atoms, 640 k-points, spin-polarised, 8 steps): 18 s on 4 vCPUs (Intel Xeon).", "r²SCAN relaxation, 6 runs (spin-polarised): from 15 s (10 atoms, 300 k-points, 5 steps) to 46 s (20 atoms, 192 k-points, 9 steps) on 16 vCPUs, summing to 2.9 min.", "r²SCAN single point, 15 runs: from 7 s (5 atoms, 686 k-points, light settings) to 44 s (10 atoms, 384 k-points, spin-polarised, light settings) on 4 vCPUs (Intel Xeon), summing to 5.7 min.", "r²SCAN single point, 4 runs (spin-polarised): from 34 s (20 atoms, 180 k-points, light settings) to 89 s (20 atoms, 512 k-points) on 16 vCPUs (Intel Xeon), summing to 3.2 min.", "r²SCAN single point with band energies (20 atoms, 512 k-points, bands at 160 k-points, spin-polarised): 90 s on 16 vCPUs (Intel Xeon).", "r²SCAN single point with density of states (20 atoms, 96 k-points, 768-point k-mesh for the density of states, spin-polarised): 30 s on 16 vCPUs (AMD EPYC).", "r²SCAN+SOC single point with density of states (20 atoms, 96 k-points, 768-point k-mesh for the density of states): 86 s on 16 vCPUs (AMD EPYC).", "Together these used 3.6 vCPU-hours."]}}